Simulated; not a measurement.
{"material": "Ni₂In on CdSe(10-10)", "family": "metallic compounds on III–V and II–VI semiconductors", "design": {"semiconductor": "CdSe", "face": "(10-10)", "contact": "Ni2In"}, "name": "Ni₂In on CdSe(10-10)", "semiconductor": "CdSe", "semiconductor_face": "(10-10)", "contact": "Ni2In", "contact_structure": "relaxed from COD 7063465", "contact_space_group": "P6_3/mmc", "spin": "none, so any magnetic order is left out", "terminating_element": null, "segregated_element": null, "method": "Periodic cells of alternating semiconductor and contact, each with two interfaces and its own orientation of the contact, which takes the strain. The learned potential PET-MAD chose each cell's endings and arrangement. Our DFT code then relaxed all but the semiconductor's middle in r²SCAN (PAW, 480 eV). A barrier joins r²SCAN's Fermi level to the bulk's HSE06 band edges through the electrostatic potential in that middle, with spin–orbit coupling in the valence edge. It and the interface energy are means of the cell's two interfaces. The interface energy is against the bulk semiconductor and a bulk supercell of the strained contact that is free to distort, at the chemical potentials given, which are in the middle of any range that is left free, and against the pure element for any added atoms. That supercell has the area in which the cell was searched, and is at least 8 Å thick. The interface energy with no reservoir has each cell at the potentials that favour it least, of those that the two crystals allow. A relaxation has settled once its forces are under 0.12 eV/Å and the next step promises under 0.03 eV, or once they are under 0.35 eV/Å and two steps have gained under 0.03 eV.", "check_against_measurements": {"summary": "This method failed its comparison with measurements on such contacts. Against 47 published barriers of cleanly laid contacts on III–V crystals, nearly all pure metals and two on an antimony-covered face, it was 0.30 eV off (root mean square), and 0.19 eV too low on average. The difference between two contacts on one crystal was 0.22 eV off, which is worse than the 0.17 eV of predicting none, though the difference between two semiconductors under one metal did beat that. These compounds, the ordered alloys and interface energies are unchecked. So these values are this method's, and aren't known to be a real contact's.", "properties": {}}, "notes": ["every interface is clean and at 0 K; the search lets the outer 3 to 4 Å of each crystal mix, which for a reactive metal can take up most or all of the contact, as that may be only 11 Å thick", "the search is short and can miss the lowest arrangement, and the barriers have no image lowering or band bending", "the k-mesh is shifted to leave out the zone's centre, so states at a band's very edge aren't sampled; a negative barrier means that the Fermi level lies in the band, and its size is rough", "VASP supplied the band edges' small steps from the k-mesh to the true extrema, and the spin–orbit shift", "the comparison with measurements above has no II–VI crystal; in a separate one, electron barriers on ZnS, ZnTe and CdTe were nearly 0.4 eV too low"], "caution": "Some of these results are doubtful; see the notes after them.", "electron_barrier_eV": -0.03, "hole_barrier_eV": 1.45, "hse06_band_gap_eV": 1.41, "interface_energy_J_per_m2": 0.5, "interface_energy_with_no_reservoir_J_per_m2": 0.9, "values_are": "means over the cells", "cells_without_a_result": 0, "barrier_standard_error_eV": 0.14, "barrier_standard_error_is": "from the 0.14 eV by which such a contact's cells usually scatter", "chemical_potentials_against_the_elements_eV": {"Cd": -0.76, "Se": -0.76, "Ni": -0.01, "In": -0.02}, "cells": [{"contact_face": "(0001)", "contact_strains_percent": [1.9, -4.0], "area_angstrom2": 61.6, "formula": "Cd25In24Ni42Se29", "electron_barrier_eV": -0.03, "hole_barrier_eV": 1.45, "interface_energy_J_per_m2": 0.5, "rough_electron_barriers_at_the_semiconductors_upper_and_lower_faces_from_the_field_in_its_middle_eV": [0.07, -0.13], "k_mesh": [4, 4, 1], "largest_force_eV_per_angstrom": 0.053, "relaxation_settled": true, "thickest_mixed_layer_angstrom": 1.7, "contact_atoms": 66, "contact_atoms_over_3.6_angstrom_from_the_semiconductors": 50, "structure_from_the_learned_potential": {"lattice_angstrom": [[4.346, 7.089, 0.0], [-4.346, 7.089, 0.0], [3.735, 1.376, 40.759]], "species": ["In", "In", "Ni", "In", "In", "Ni", "Ni", "Ni", "Ni", "Ni", "Ni", "In", "Ni", "Ni", "In", "In", "In", "Ni", "Ni", "Se", "Se", "Se", "Se", "Cd", "Cd", "Cd", "Cd", "Se", "Se", "Cd", "Se", "Cd", "Se", "Cd", "Se", "Cd", "Se", "Cd", "Se", "Cd", "Se", "Cd", "Se", "Cd", "Se", "Cd", "Se", "Cd", "Se", "Cd", "Se", "Cd", "Se", "Cd", "Se", "Cd", "Se", "Cd", "Se", "Cd", "Se", "Cd", "Se", "Cd", "Se", "Cd", "Se", "Cd", "Se", "Se", "Se", "Cd", "In", "Ni", "Se", "In", "In", "In", "Ni", "Ni", "Ni", "Ni", "Ni", "Ni", "Ni", "Ni", "Ni", "Ni", "In", "In", "In", "In", "Ni", "Ni", "Ni", "Ni", "Ni", "Ni", "Ni", "Ni", "In", "In", "In", "In", "Ni", "Ni", "Ni", "Ni", "In", "In", "In", "In", "Ni", "Ni", "Ni", "Ni", "Ni", "Ni", "Ni", "Ni"], "cartesian_positions_angstrom": [[0.279, 11.592, -16.031], [-0.124, 4.482, -16.027], [2.264, 3.544, -15.822], [-2.198, 8.104, -15.952], [2.138, 8.228, -15.888], [4.282, 6.915, -15.358], [0.005, 6.917, -15.331], [2.165, 5.725, -14.643], [0.076, 2.268, -14.672], [-0.086, 9.372, -14.67], [-2.164, 5.8, -14.634], [2.181, 10.392, -13.735], [-0.019, 12.23, -13.492], [0.0, 5.157, -13.477], [-2.198, 10.333, -13.374], [0.009, 0.565, -12.821], [0.005, 7.675, -12.806], [-2.183, 5.315, -12.198], [2.165, 5.415, -12.133], [0.018, 12.163, -11.161], [-0.042, 5.083, -11.15], [2.174, 7.912, -10.923], [-2.173, 8.004, -10.902], [2.162, 10.445, -10.37], [2.156, 3.435, -10.278], [2.168, 7.109, -8.315], [-2.177, 7.071, -8.345], [-2.176, 4.41, -7.996], [2.17, 4.457, -7.924], [-0.012, 3.444, -6.82], [0.005, 0.815, -6.991], [0.008, 10.535, -6.82], [-0.015, 7.905, -6.99], [0.0, 14.177, -4.391], [0.0, 11.513, -4.391], [0.0, 7.088, -4.391], [0.0, 4.424, -4.391], [-2.173, 10.633, -3.136], [-2.173, 7.968, -3.136], [2.173, 10.633, -3.136], [2.173, 7.968, -3.136], [-2.173, 7.088, -0.627], [-2.173, 4.424, -0.627], [2.173, 7.088, -0.627], [2.173, 4.424, -0.627], [0.0, 10.633, 0.627], [0.0, 7.968, 0.627], [0.0, 3.544, 0.627], [0.0, 0.879, 0.627], [0.0, 7.088, 3.136], [0.0, 4.424, 3.136], [0.0, 14.177, 3.136], [0.0, 11.513, 3.136], [2.173, 10.633, 4.391], [2.173, 7.968, 4.391], [-2.173, 10.633, 4.391], [-2.173, 7.968, 4.391], [2.17, 7.072, 6.873], [2.162, 4.41, 6.916], [-2.158, 7.066, 6.873], [-2.178, 4.407, 6.919], [-0.009, 3.51, 8.151], [0.005, 7.96, 8.137], [-0.008, 10.619, 8.15], [0.008, 0.852, 8.12], [0.144, 7.056, 10.619], [0.035, 4.394, 10.67], [4.341, 7.072, 10.608], [-0.096, 11.494, 10.692], [2.244, 8.36, 11.648], [-2.123, 7.745, 11.911], [2.145, 3.685, 12.245], [-2.207, 4.1, 12.244], [-2.06, 6.226, 13.749], [0.444, 5.956, 13.946], [2.049, 8.635, 14.278], [-0.267, 12.554, 14.459], [-2.675, 8.774, 14.5], [1.793, 4.227, 14.791], [-2.526, 4.01, 14.857], [-0.697, 5.342, 15.751], [1.712, 6.585, 15.826], [-0.457, 2.943, 15.821], [-0.54, 10.194, 15.898], [-2.779, 6.631, 16.047], [1.652, 9.091, 16.703], [-0.784, 12.359, 16.961], [-2.602, 9.013, 16.993], [-0.448, 7.676, 17.03], [3.829, 7.798, 17.179], [1.224, 4.382, 17.337], [-2.695, 4.442, 17.388], [-2.562, 6.844, 18.521], [-0.785, 3.052, 18.474], [-0.82, 10.262, 18.376], [1.789, 6.707, 18.428], [-0.843, 8.032, 20.16], [1.824, 4.562, 19.98], [1.82, 11.468, 20.017], [3.477, 8.06, 20.197], [-0.433, 5.63, 19.503], [-2.984, 9.19, 19.563], [1.299, 9.084, 19.328], [-0.325, 12.739, 19.502], [-2.866, 6.937, 21.085], [-0.498, 3.375, 21.031], [-0.551, 10.451, 20.976], [1.44, 6.913, 20.992], [-0.387, 8.243, 22.652], [1.402, 4.65, 22.525], [1.341, 11.738, 22.456], [3.956, 8.247, 22.708], [-0.814, 5.819, 22.047], [-2.545, 9.313, 22.065], [1.803, 9.307, 21.819], [-0.854, 12.954, 21.975], [-2.574, 7.105, 23.646], [-0.776, 3.574, 23.552], [-0.729, 10.621, 23.568], [1.731, 7.149, 23.51]]}, "structure_relaxed_in_r2scan": {"lattice_angstrom": [[4.346, 7.089, 0.0], [-4.346, 7.089, 0.0], [3.724, 1.404, 40.774]], "species": ["In", "In", "Ni", "In", "In", "Ni", "Ni", "Ni", "Ni", "Ni", "Ni", "In", "Ni", "Ni", "In", "In", "In", "Ni", "Ni", "Se", "Se", "Se", "Se", "Cd", "Cd", "Cd", "Cd", "Se", "Se", "Cd", "Se", "Cd", "Se", "Cd", "Se", "Cd", "Se", "Cd", "Se", "Cd", "Se", "Cd", "Se", "Cd", "Se", "Cd", "Se", "Cd", "Se", "Cd", "Se", "Cd", "Se", "Cd", "Se", "Cd", "Se", "Cd", "Se", "Cd", "Se", "Cd", "Se", "Cd", "Se", "Cd", "Se", "Cd", "Se", "Se", "Se", "Cd", "In", "Ni", "Se", "In", "In", "In", "Ni", "Ni", "Ni", "Ni", "Ni", "Ni", "Ni", "Ni", "Ni", "Ni", "In", "In", "In", "In", "Ni", "Ni", "Ni", "Ni", "Ni", "Ni", "Ni", "Ni", "In", "In", "In", "In", "Ni", "Ni", "Ni", "Ni", "In", "In", "In", "In", "Ni", "Ni", "Ni", "Ni", "Ni", "Ni", "Ni", "Ni"], "cartesian_positions_angstrom": [[0.267, 11.595, -16.039], [-0.12, 4.483, -16.029], [2.258, 3.536, -15.856], [-2.197, 8.096, -15.957], [2.141, 8.239, -15.894], [4.274, 6.915, -15.373], [0.021, 6.917, -15.345], [2.168, 5.721, -14.657], [0.069, 2.255, -14.708], [-0.074, 9.364, -14.706], [-2.168, 5.794, -14.648], [2.183, 10.394, -13.74], [-0.017, 12.272, -13.504], [-0.005, 5.209, -13.49], [-2.197, 10.351, -13.408], [0.032, 0.588, -12.82], [-0.01, 7.708, -12.804], [-2.184, 5.327, -12.204], [2.164, 5.434, -12.138], [0.016, 12.125, -11.158], [-0.04, 5.048, -11.147], [2.175, 7.901, -10.908], [-2.174, 7.986, -10.858], [2.168, 10.451, -10.386], [2.158, 3.44, -10.29], [2.166, 7.101, -8.319], [-2.179, 7.056, -8.326], [-2.178, 4.403, -7.979], [2.168, 4.458, -7.908], [-0.014, 3.434, -6.829], [0.0, 0.803, -6.973], [0.004, 10.524, -6.829], [-0.012, 7.892, -6.972], [0.0, 14.177, -4.391], [0.0, 11.513, -4.391], [0.0, 7.088, -4.391], [0.0, 4.424, -4.391], [-2.173, 10.633, -3.136], [-2.173, 7.968, -3.136], [2.173, 10.633, -3.136], [2.173, 7.968, -3.136], [-2.173, 7.088, -0.627], [-2.173, 4.424, -0.627], [2.173, 7.088, -0.627], [2.173, 4.424, -0.627], [0.0, 10.633, 0.627], [0.0, 7.968, 0.627], [0.0, 3.544, 0.627], [0.0, 0.879, 0.627], [0.0, 7.088, 3.136], [0.0, 4.424, 3.136], [0.0, 14.177, 3.136], [0.0, 11.513, 3.136], [2.173, 10.633, 4.391], [2.173, 7.968, 4.391], [-2.173, 10.633, 4.391], [-2.173, 7.968, 4.391], [2.166, 7.061, 6.882], [2.158, 4.405, 6.901], [-2.157, 7.053, 6.88], [-2.185, 4.4, 6.908], [-0.015, 3.507, 8.157], [0.0, 7.961, 8.115], [-0.016, 10.618, 8.163], [0.01, 0.854, 8.086], [0.119, 7.043, 10.612], [0.041, 4.388, 10.654], [4.337, 7.07, 10.588], [-0.107, 11.495, 10.681], [2.228, 8.353, 11.592], [-2.14, 7.738, 11.891], [2.147, 3.647, 12.253], [-2.207, 4.108, 12.243], [-2.097, 6.198, 13.782], [0.471, 5.933, 13.982], [2.226, 8.57, 14.246], [-0.248, 12.517, 14.473], [-2.731, 8.734, 14.499], [1.799, 4.206, 14.788], [-2.507, 3.934, 14.872], [-0.694, 5.312, 15.77], [1.713, 6.586, 15.84], [-0.452, 2.912, 15.824], [-0.543, 10.188, 15.922], [-2.788, 6.629, 16.076], [1.656, 9.08, 16.666], [-0.763, 12.378, 16.981], [-2.595, 9.003, 16.999], [-0.448, 7.663, 17.047], [3.834, 7.809, 17.242], [1.253, 4.379, 17.333], [-2.7, 4.433, 17.384], [-2.559, 6.834, 18.553], [-0.766, 3.093, 18.479], [-0.81, 10.26, 18.386], [1.782, 6.699, 18.436], [-0.831, 8.041, 20.166], [1.803, 4.548, 20.017], [1.815, 11.473, 20.017], [3.481, 8.06, 20.21], [-0.432, 5.632, 19.487], [-2.978, 9.183, 19.551], [1.319, 9.08, 19.31], [-0.347, 12.731, 19.507], [-2.884, 6.957, 21.095], [-0.49, 3.388, 21.032], [-0.529, 10.457, 20.975], [1.43, 6.932, 21.005], [-0.402, 8.274, 22.672], [1.391, 4.692, 22.566], [1.34, 11.764, 22.458], [3.958, 8.286, 22.728], [-0.824, 5.857, 22.029], [-2.546, 9.36, 22.041], [1.804, 9.33, 21.819], [-0.856, 12.988, 21.984], [-2.585, 7.129, 23.656], [-0.792, 3.609, 23.547], [-0.743, 10.66, 23.558], [1.729, 7.176, 23.514]]}}], "notes_on_the_results": {"notes": ["in cell 1 the two interfaces together are rich in the semiconductor's anions, as the search could choose among a face's endings and add atoms; a real contact with fewer to draw on could have another barrier", "at this strain the contact's ideal crystal is unstable, and distorts in the cell as it does in the bulk; the interface energy is rough, since a thin film needn't distort just as that bulk does, and each 0.03 eV an atom between them is worth about 0.3 J/m², or 51% of the interface energy", "at electron barriers under 0.16 eV the Fermi level is inside r²SCAN's own conduction band, whose electrons may hold the barrier up", "in its cell the two crystals have mixed, so the interface isn't abrupt: the barrier there is that of the mixed layer found, and not of the contact's own crystal and face, and the interface energy includes the heat of that reaction, as far as this thin cell and short search let it go", "the search could add or remove atoms at the chemical potentials given, as if from a reservoir, and the interface energy includes what that gained; had the two crystals been their only source, with pure elements left over, the same cells would give 0.90 J/m², or less if those elements reacted in turn", "the calculated gap is 0.2 to 0.4 eV narrower than the measured one"]}, "run_times": ["structure search with the learned potential PET-MAD (120 atoms): 567 s on 16 vCPUs (Intel Xeon).", "r²SCAN relaxation in our DFT code (120 atoms): 302 s on 16 vCPUs (AMD EPYC).", "r²SCAN single point in our DFT code (120 atoms): 2,169 s on 16 vCPUs (Intel Xeon).", "relaxation of the strained bulk contact with the learned potential PET-MAD (6 atoms): 12 s on 4 vCPUs (Intel Xeon).", "relaxations of a shaken bulk supercell with the learned potential PET-MAD (48 atoms): 43 s on 16 vCPUs (AMD EPYC).", "r²SCAN relaxation of a bulk supercell of the contact in our DFT code (48 atoms): 88 s on 16 vCPUs (Intel Xeon).", "r²SCAN single point of a bulk supercell of the contact in our DFT code, 2 runs (48 atoms): 25 to 55 s each on 16 vCPUs (AMD EPYC, Intel Xeon).", "r²SCAN single points of the bulk references in our DFT code (6 atoms): 6 s on 16 vCPUs (Intel Xeon)."]}